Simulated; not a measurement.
{"formula": "Ba2SmSbO6", "space_group": "Fm-3m", "property": "dielectric response", "method": {"name": "r²SCAN perturbation theory, at 0 K", "program": "our DFT code", "known_error": "In our tests against measurements, in r²SCAN, electronic permittivities of main-group and closed-shell compounds were typically 4% too high (65 crystals); in oxides with 4f in the core, three electronic ones were within 7%."}, "notes": ["The indices and the reflectance, at normal incidence, hold well below the gap and above the vibrations, and the polarisability is by Clausius and Mossotti's relation.", "Tensors have x along a and y in the plane of a and b, and a Born tensor is that of the atom at its site's listed position, with a row for each direction of the field.", "The listed frequencies are harmonic, at Γ and transverse, with each degenerate set given once, and a negative one is imaginary. Stability away from Γ wasn't calculated.", "The values leave out spin–orbit coupling.", "The remaining notes are on the crystal's structure and ground state.", "Sm is calculated as trivalent, with its 4f electrons held in the core, so their moment and levels are left out. Its PAW file is pslibrary's, regenerated with an added f projector that was set by agreement with VASP.", "Sm's empty 4f level may really lie below the conduction band, and narrow the gap.", "The gap in r²SCAN is usually too narrow, unless a real 4f level lies inside it.", "The ground state's values with spin–orbit coupling are our DFT code's without it, plus the changes that VASP finds in r²SCAN, since our DFT code can't add it with our PAW files that hold 4f electrons in the core."], "caution": "Some of these results are doubtful; see the notes after them.", "values": {"static_permittivity": null, "electronic_permittivity": 3.99, "ionic_permittivity": null, "refractive_index": 2.0, "principal_refractive_indices": [1.999, 1.999, 1.999], "birefringence": 0.0, "reflectance_below_the_gap": 0.111, "electronic_polarisability_Å3_per_formula_unit": 18.5, "static_permittivity_tensor": null, "electronic_permittivity_tensor": [[3.99, 0, 0], [0, 3.99, 0], [0, 0, 3.99]], "born_charges_e": [{"site": "Ba", "mean": 2.71}, {"site": "Sm", "mean": 4.35}, {"site": "Sb", "mean": 4.98}, {"site": "O", "mean": -2.46, "tensor": [[-3.44, 0, 0], [0, -1.97, 0], [0, 0, -1.97]]}], "infrared_active_frequencies_cm-1": [94, 189, 320, 618], "permittivity_that_each_adds": null, "other_optical_frequencies_cm-1": [-76, 91, 221, 364, 587, 764], "highest_polar_longitudinal_frequency_cm-1": 716}, "structure": {"cell": {"a": 8.537}, "sites": [["Ba", "8c", 0.25, 0.25, 0.25], ["Sm", "4a", 0, 0, 0], ["Sb", "4b", 0.5, 0.5, 0.5], ["O", "24e", 0.267, 0, 0]], "relaxed_in": "r²SCAN", "starting_structure": "a measured one from the Crystallography Open Database"}, "ground_state": {"method": "r²SCAN", "program": "our DFT code", "energy_above_hull_meV_per_atom": 0, "magnetic_order_without_4f_moments": "none"}, "notes_on_the_results": {"notes": ["The static permittivity is too unsure to count as a result. A vibration at Γ is imaginary, at 76i cm⁻¹, so in r²SCAN the crystal would distort, unless zero-point motion or heat holds it. The ions' response holds only at a minimum. Moving the atoms along the vibration at 76i cm⁻¹ would lower the space group to I4/m, R-3 or C2/m, or further, depending on how its components are combined. As calculated, the static permittivity would be 26.4.", "The lowest optical vibration's kinetic energy is 100% O, and the highest one's 100% O.", "The structure's symmetry forbids piezoelectricity."]}, "run_times": {"this_property": ["Our DFT code, r²SCAN DFPT Γ-point phonons, permittivity and Born charges with their ground state (10 atoms, 4×4×4 k-mesh, 4×4×4 k-mesh for the field's response in a reduced basis, 8×8×8 k-mesh for the sum of the electric susceptibility): 2.4 min on 4 vCPUs (AMD EPYC)."]}}